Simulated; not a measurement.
{"formula": "CaAgScCl6", "space_group": "P-31c", "property": "Bader charges", "method": {"name": "r²SCAN+rVV10, with Bader's analysis of the density", "program": "our DFT code", "known_error": "In our tests on over 100 crystals, our DFT code's and VASP's mean charges of an element differed by 0.01 e in the median, and by about 0.3 e at most, in perchlorates, where our DFT code's match a calculation with all the electrons."}, "notes": ["A Bader charge is not an oxidation state: in a salt it's usually smaller, and in an alloy it also counts how the atoms share the space.", "Our own script averages the atoms' charges, and gives any maximum of the density on a bond between two like atoms of a non-metal or metalloid to those atoms.", "The remaining notes are on the crystal's structure and ground state.", "r²SCAN+rVV10 puts Cu's and Ag's filled d levels too high, so such a compound's gap is typically 1 to 2 eV too narrow, and can close."], "values": {"mean_charges_e": {"Ag": 0.68, "Ca": 1.59, "Sc": 2.01, "Cl": -0.71}, "mean_basin_volumes_Å3": {"Ag": 19.8, "Ca": 13.0, "Sc": 9.6, "Cl": 30.1}}, "structure": {"cell": {"a": 6.658, "c": 11.63}, "sites": [["Ag", "2b", 0, 0, 0], ["Ca", "2c", "1/3", "2/3", 0.25], ["Sc", "2d", "2/3", "1/3", 0.25], ["Cl", "12i", 0.0258, 0.3606, 0.6271]], "relaxed_in": "r²SCAN+rVV10", "starting_structure": "a calculated one from the Alexandria database"}, "ground_state": {"method": "r²SCAN+rVV10", "program": "our DFT code", "energy_above_hull_meV_per_atom": 15, "magnetic_order": "none"}, "run_times": {"this_property": ["Our DFT code, r²SCAN+rVV10 single point with Bader charges (18 atoms, 144 k-points): 18 s on 16 vCPUs (Intel Xeon)."]}}